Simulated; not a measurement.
{"material": "amorphous SiO₂/largely crystalline HfO₂ with an oxide layer of 50% C and 50% Gd", "family": "dipole layers between amorphous silica and largely crystalline hafnia", "design": {"dopant": "Gd", "codopant": "C", "share": 50}, "added_cations_1e14_per_cm2": {"C": 3.63, "Gd": 3.63}, "method": "Learned potentials made this structure. NEP89 quenched the two films, and PET-MAD relaxed them, and then, with every mass set to 25 u, melted the middle of the stack at 5000 K, held it at 3200 K for 4.5 ps, cooled it to 1400 K in 9 ps and then to 100 K, and relaxed it. r²SCAN in VASP at 420 eV (PAW, Γ point, dipole correction) then relaxed it for up to 12 steps, towards 0.12 eV/Å. Atoms tagged 0 stayed where the potentials put them, and those tagged 2 moved as one body. A threshold shift is the vacuum step of a blank, which is the same stack with a layer of HfO₂, less this stack's. The learned potential is poor for open 4f shells, so it melted Y in place of Gd, and only the DFT relaxation tells the two apart. There Gd is trivalent, with its 4f electrons held in the core, so their levels are left out of the gap. In trials with C alone, no chain of bonds joined the silica to the hafnia in 12 of 16 cells. The shift of such a cell is that of two separate faces with the oxide between them, and not of a bonded gate stack. About half of the carbon was free CO₂. Our DFT code has no PAW file of Eu, Gd or Yb with 4f in the core, so VASP calculated these cells. The undoped ones are our DFT code's.", "check_against_measurements": "This method missed its check: for six elements, differences between mean shifts were 0.32 V off, where 0.25 was allowed and predicting no change gives 0.44. That supports a large change's direction, and not its size. The other quantities are unchecked. No measured shift was compared for C. Measured with Gd alone, in other stacks: about −0.35 V from a cap of unknown dose, though +0.11 V without the gate's silicon overlayer (Caraveo-Frescas et al., Applied Physics Letters, 2012).", "limits": "There is no silicon channel, gate metal or fixed charge, and the layer was put at the interface by hand. The potentials have no explicit long-range electrostatics. PET-MAD's energies favour large dipoles more than r²SCAN's do, so it probably exaggerates differences between layers. The slab's free faces can set its gap. The melt's height is fixed by an assumed volume for each oxide, which the added thickness mostly repeats.", "note": "This is one small glass. Its step scatters from glass to glass by 0.6 to 1.2 V, depending on the layer, so only the mean of many is a prediction. A state's shares are of its weight inside VASP's PAW spheres, and another division would give other shares.", "zero_of_the_shifts": "The blank only adds HfO₂ to HfO₂, which should shift nothing, yet its vacuum step lies 0.26 ± 0.05 V from that of the stack with no layer, for an unknown cause. So the zero of these shifts is unsure by about that much, and those from the blank were mostly more negative than the measured ones.", "threshold_shift_of_all_cells_V": {"mean": -0.53, "standard_error": 0.09, "cells": 125, "mean_from_the_stack_with_no_layer": -0.276}, "r2SCAN": {"vacuum_step_hafnia_less_silica_eV": 0.337, "slab_gap_eV": 3.789, "highest_filled_state_shares": {"O": 0.9, "Si": 0.0, "Hf": 0.08, "C": 0.0, "Gd": 0.03}, "lowest_empty_state_shares": {"O": 0.61, "Si": 0.39, "Hf": 0.0, "C": 0.0, "Gd": 0.0}, "threshold_shift_V": -1.508, "largest_force_left_eV_per_angstrom": 0.265, "dopants": {"C": {"effective_coordination_number": 2.45, "oxygen_bond_angstrom": 1.226, "share_of_its_oxygens_on_Si": 0.2, "share_of_its_oxygens_on_Hf": 0.0}, "Gd": {"effective_coordination_number": 5.27, "oxygen_bond_angstrom": 2.268, "share_of_its_oxygens_on_Si": 0.09, "share_of_its_oxygens_on_Hf": 0.68}}, "Si_O_Si_bridges": 45, "oxygens_on_one_Si": 5, "O_O_bonds": 0}, "structure_from_the_learned_potentials": {"cell_angstrom": [10.5, 10.5, 30.0], "elements": "O O O O O Si Si O O O O O O O Si O O Si O O O Si Si Si Si O O Si O O O Si O Si O O O O O O O Si O O O Si O Si O O Si Si O O Si O Si O O Si Si O O O Si O Si O O Si O Si Hf Hf Hf Hf Hf O O O O Hf O O Hf O Hf Hf Hf O O O O Hf O Hf O O O O O O O O O O O O O O O Hf Hf O Hf O Hf O O O Hf O Hf O O O O Hf O Hf O Hf Hf Hf O O O O O O O O O Hf C O Gd C O O C O O Gd O O C O O Gd O O O O O Gd", "tags": "1110111100111110000111101000101100000110110110000100000100101100011000012121212121222121221112221112222122112112122122121111221111112122122122111111111111111111111111", "positions_angstrom": [[8.713, 7.694, 13.855], [2.202, 7.586, 10.606], [2.109, 4.605, 10.211], [6.349, 4.383, 5.882], [6.966, 9.096, 9.259], [3.032, 7.405, 12.041], [2.293, 4.489, 11.864], [4.563, 7.329, 11.45], [3.03, 7.819, 6.235], [0.044, 4.913, 8.613], [0.281, 0.624, 9.734], [10.002, 1.673, 12.127], [6.848, 6.728, 12.397], [5.159, 2.374, 10.471], [7.23, 8.094, 13.19], [4.617, 9.996, 6.403], [5.6, 1.878, 5.889], [1.66, 4.864, 8.669], [2.139, 3.711, 7.637], [2.574, 5.926, 12.521], [5.58, 4.857, 11.088], [5.1, 3.46, 11.676], [2.47, 8.74, 9.549], [7.954, 4.515, 6.147], [5.855, 6.426, 11.137], [3.749, 8.804, 8.584], [10.024, 2.492, 7.568], [2.183, 3.877, 6.016], [1.552, 1.173, 13.776], [4.959, 3.397, 7.962], [2.839, 8.502, 13.156], [1.012, 2.112, 12.642], [3.728, 3.622, 5.586], [8.817, 10.15, 6.283], [9.662, 0.844, 5.551], [1.021, 2.878, 5.421], [1.15, 9.013, 8.581], [3.602, 3.597, 12.198], [6.39, 6.678, 9.617], [2.187, 6.271, 8.074], [1.086, 3.752, 12.69], [2.064, 0.99, 10.026], [5.723, 0.973, 8.361], [9.373, 8.825, 10.226], [2.58, 10.063, 10.481], [6.803, 7.678, 8.434], [1.872, 5.429, 5.607], [10.202, 9.527, 9.065], [5.679, 7.827, 7.265], [1.263, 8.762, 19.099], [5.149, 3.364, 6.334], [10.038, 2.383, 5.94], [9.385, 9.998, 7.784], [8.171, 4.303, 7.762], [5.798, 0.552, 6.779], [3.124, 1.588, 8.95], [9.48, 3.697, 8.51], [8.848, 3.365, 5.4], [8.225, 0.619, 10.384], [4.233, 8.568, 7.069], [7.876, 9.54, 10.509], [9.287, 2.965, 9.935], [7.244, 10.468, 6.399], [8.555, 5.945, 5.63], [9.135, 7.288, 6.349], [1.864, 1.967, 11.224], [4.713, 2.106, 8.954], [8.223, 7.359, 7.708], [0.26, 7.228, 6.527], [1.817, 6.752, 6.563], [8.934, 8.699, 5.548], [9.517, 1.534, 10.617], [0.892, 1.356, 24.163], [5.006, 8.427, 20.51], [3.486, 3.107, 23.078], [10.096, 8.232, 20.239], [8.734, 6.607, 23.055], [8.909, 3.103, 20.986], [2.37, 4.855, 22.783], [6.331, 9.883, 20.188], [7.615, 4.858, 22.771], [10.322, 1.529, 20.501], [4.857, 3.111, 24.552], [7.299, 10.101, 24.588], [6.151, 1.355, 24.175], [3.826, 10.147, 21.001], [3.487, 6.608, 23.076], [7.895, 10.321, 18.639], [8.732, 10.106, 23.054], [2.043, 3.104, 24.6], [3.628, 6.638, 20.935], [0.726, 6.414, 19.929], [7.192, 1.236, 13.194], [6.151, 4.856, 24.172], [10.101, 3.106, 24.53], [0.896, 4.854, 24.165], [1.432, 0.225, 16.713], [8.621, 8.342, 18.91], [3.71, 2.98, 20.92], [4.896, 1.363, 22.593], [4.897, 8.357, 22.592], [7.3, 6.607, 24.586], [2.042, 6.607, 24.592], [6.184, 3.081, 20.848], [7.616, 8.356, 22.768], [10.143, 1.36, 22.574], [3.538, 9.339, 16.315], [0.932, 3.337, 20.424], [10.144, 8.36, 22.575], [8.679, 5.553, 10.606], [3.784, 1.273, 18.791], [6.153, 8.354, 24.17], [0.012, 1.613, 17.138], [7.299, 3.108, 24.588], [0.895, 8.358, 24.163], [10.362, 6.372, 11.967], [3.484, 10.11, 23.075], [4.855, 10.11, 24.547], [9.164, 1.761, 18.853], [2.041, 10.107, 24.596], [2.588, 10.098, 18.244], [8.946, 6.607, 20.971], [5.111, 1.243, 20.394], [9.335, 10.178, 20.712], [10.102, 6.608, 24.53], [4.856, 6.608, 24.552], [1.316, 3.107, 17.579], [5.448, 8.699, 16.216], [6.608, 1.473, 18.885], [4.954, 4.803, 20.396], [6.635, 10.01, 17.023], [10.079, 4.909, 20.451], [8.733, 3.107, 23.055], [2.472, 2.896, 19.139], [2.368, 1.359, 22.78], [10.144, 4.855, 22.577], [9.159, 10.474, 17.127], [2.371, 8.36, 22.782], [4.894, 4.861, 22.592], [3.44, 4.717, 18.999], [10.1, 10.112, 24.529], [7.615, 1.356, 22.777], [0.217, 8.26, 14.654], [7.538, 3.163, 19.377], [9.518, 5.958, 11.298], [9.243, 9.836, 14.136], [7.974, 0.707, 15.35], [9.596, 8.627, 14.246], [7.369, 9.167, 11.963], [3.957, 8.538, 18.786], [3.49, 5.367, 16.093], [6.214, 2.172, 14.943], [9.427, 2.2, 15.693], [7.37, 6.445, 18.589], [6.042, 3.132, 12.936], [2.843, 6.221, 16.571], [6.476, 2.122, 13.715], [6.05, 6.683, 20.257], [6.262, 8.638, 14.349], [2.592, 6.791, 18.996], [1.301, 0.973, 19.323], [8.866, 4.741, 18.882], [4.131, 4.553, 15.606], [6.023, 7.093, 17.044], [6.213, 4.54, 18.781], [1.951, 9.749, 14.72]]}, "structure_after_r2SCAN": {"cell_angstrom": [10.5, 10.5, 30.0], "elements": "O O O O O Si Si O O O O O O O Si O O Si O O O Si Si Si Si O O Si O O O Si O Si O O O O O O O Si O O O Si O Si O O Si Si O O Si O Si O O Si Si O O O Si O Si O O Si O Si Hf Hf Hf Hf Hf O O O O Hf O O Hf O Hf Hf Hf O O O O Hf O Hf O O O O O O O O O O O O O O O Hf Hf O Hf O Hf O O O Hf O Hf O O O O Hf O Hf O Hf Hf Hf O O O O O O O O O Hf C O Gd C O O C O O Gd O O C O O Gd O O O O O Gd", "tags": "1110111100111110000111101000101100000110110110000100000100101100011000012121212121222121221112221112222122112112122122121111221111112122122122111111111111111111111111", "positions_angstrom": [[8.703, 7.624, 13.826], [2.202, 7.576, 10.561], [2.117, 4.624, 10.196], [6.349, 4.383, 5.882], [6.942, 9.1, 9.235], [3.051, 7.375, 11.976], [2.276, 4.498, 11.848], [4.555, 7.224, 11.347], [3.03, 7.819, 6.235], [0.044, 4.913, 8.613], [0.265, 0.613, 9.714], [9.982, 1.656, 12.108], [6.82, 6.694, 12.39], [5.118, 2.332, 10.474], [7.232, 8.064, 13.162], [4.617, 9.996, 6.403], [5.6, 1.878, 5.889], [1.66, 4.864, 8.669], [2.139, 3.711, 7.637], [2.55, 5.932, 12.51], [5.635, 4.783, 11.045], [5.087, 3.425, 11.675], [2.467, 8.758, 9.545], [7.954, 4.515, 6.147], [5.878, 6.356, 11.108], [3.749, 8.804, 8.584], [10.024, 2.492, 7.568], [2.183, 3.877, 6.016], [1.641, 1.217, 13.667], [4.959, 3.397, 7.962], [2.899, 8.526, 13.024], [0.978, 2.148, 12.608], [3.728, 3.622, 5.586], [8.817, 10.15, 6.283], [9.662, 0.844, 5.551], [1.021, 2.878, 5.421], [1.15, 9.013, 8.581], [3.582, 3.608, 12.162], [6.453, 6.645, 9.605], [2.187, 6.271, 8.074], [1.034, 3.789, 12.632], [2.044, 1.01, 10.001], [5.723, 0.973, 8.361], [9.359, 8.794, 10.189], [2.561, 10.087, 10.47], [6.803, 7.678, 8.434], [1.872, 5.429, 5.607], [10.202, 9.527, 9.065], [5.679, 7.827, 7.265], [1.536, 8.868, 18.792], [5.149, 3.364, 6.334], [10.038, 2.383, 5.94], [9.385, 9.998, 7.784], [8.171, 4.303, 7.762], [5.798, 0.552, 6.779], [3.111, 1.579, 8.91], [9.48, 3.697, 8.51], [8.848, 3.365, 5.4], [8.232, 0.594, 10.329], [4.233, 8.568, 7.069], [7.875, 9.523, 10.479], [9.28, 2.953, 9.92], [7.244, 10.468, 6.399], [8.555, 5.945, 5.63], [9.135, 7.288, 6.349], [1.787, 2.035, 11.138], [4.698, 2.098, 8.952], [8.223, 7.359, 7.708], [0.26, 7.228, 6.527], [1.817, 6.752, 6.563], [8.934, 8.699, 5.548], [9.502, 1.524, 10.605], [1.09, 1.439, 23.699], [5.261, 8.501, 20.091], [3.684, 3.19, 22.614], [10.337, 8.287, 19.847], [8.933, 6.689, 22.591], [9.111, 3.2, 20.542], [2.568, 4.938, 22.319], [6.574, 9.966, 19.856], [7.813, 4.94, 22.307], [10.542, 1.653, 20.078], [5.055, 3.194, 24.088], [7.497, 10.184, 24.124], [6.349, 1.438, 23.711], [4.017, 10.216, 20.506], [3.685, 6.691, 22.612], [8.16, 10.367, 18.362], [8.931, 10.189, 22.59], [2.242, 3.187, 24.136], [3.846, 6.74, 20.455], [0.906, 6.486, 19.374], [7.215, 1.216, 12.93], [6.35, 4.939, 23.708], [10.3, 3.189, 24.066], [1.094, 4.937, 23.701], [1.61, 0.351, 16.481], [8.878, 8.399, 18.526], [3.914, 3.066, 20.473], [5.095, 1.446, 22.129], [5.095, 8.44, 22.128], [7.498, 6.689, 24.122], [2.24, 6.69, 24.128], [6.382, 3.166, 20.411], [7.814, 8.439, 22.304], [10.342, 1.443, 22.11], [3.522, 9.315, 16.035], [1.132, 3.446, 19.983], [10.342, 8.443, 22.111], [8.657, 5.413, 10.723], [4.033, 1.399, 18.352], [6.351, 8.437, 23.706], [0.181, 1.727, 16.734], [7.498, 3.19, 24.124], [1.094, 8.44, 23.699], [10.406, 6.468, 11.853], [3.683, 10.192, 22.611], [5.054, 10.192, 24.083], [9.41, 1.886, 18.427], [2.239, 10.19, 24.132], [2.812, 10.215, 17.963], [9.177, 6.675, 20.526], [5.326, 1.332, 19.964], [9.541, 10.277, 20.241], [10.301, 6.69, 24.066], [5.054, 6.691, 24.088], [1.492, 3.19, 17.178], [5.455, 8.725, 16.168], [6.862, 1.513, 18.514], [5.17, 4.888, 19.944], [6.874, 9.895, 16.824], [10.286, 4.995, 20.0], [8.931, 3.19, 22.591], [2.686, 2.983, 18.722], [2.566, 1.442, 22.316], [10.342, 4.938, 22.113], [9.413, 10.509, 16.821], [2.569, 8.443, 22.318], [5.092, 4.944, 22.128], [3.662, 4.782, 18.552], [10.298, 10.195, 24.065], [7.813, 1.439, 22.313], [0.279, 7.877, 14.647], [7.744, 3.234, 18.956], [9.528, 5.936, 11.302], [9.689, 9.651, 13.86], [8.181, 0.501, 15.04], [9.763, 8.393, 14.131], [7.403, 9.114, 11.922], [4.318, 8.664, 18.292], [3.18, 5.137, 15.637], [6.394, 1.981, 14.855], [9.63, 2.094, 15.18], [7.618, 6.5, 18.099], [5.962, 3.071, 12.965], [2.654, 6.101, 16.08], [6.533, 2.033, 13.602], [6.271, 6.771, 19.794], [6.32, 8.725, 14.282], [2.826, 6.875, 18.481], [1.585, 1.085, 19.031], [9.087, 4.778, 18.433], [3.716, 4.225, 15.167], [6.039, 7.011, 16.676], [6.426, 4.6, 18.364], [1.858, 9.711, 14.558]]}, "run_times": ["melt and quench of 2 cells with the learned potential PET-MAD, 64 runs (166 atoms): 3,452 to 7,091 s each on 4 vCPUs (AMD EPYC).", "r²SCAN relaxation in VASP, 126 runs (166 atoms): 1,033 to 8,499 s each on 16 vCPUs (AMD EPYC, Intel Xeon).", "HSE06 single point in VASP, 4 runs (166 atoms): 1,476 to 3,916 s each on 16 vCPUs (AMD EPYC)."]}